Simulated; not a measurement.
{"material": "amorphous SiO₂/largely crystalline HfO₂ with an oxide layer of 50% Be and 50% Ga", "family": "dipole layers between amorphous silica and largely crystalline hafnia", "design": {"dopant": "Be", "codopant": "Ga", "share": 50}, "added_cations_1e14_per_cm2": {"Be": 3.63, "Ga": 3.63}, "method": "Learned potentials made this structure. NEP89 quenched the two films, and PET-MAD relaxed them, and then, with every mass set to 25 u, melted the middle of the stack at 5000 K, held it at 3200 K for 4.5 ps, cooled it to 1400 K in 9 ps and then to 100 K, and relaxed it. r²SCAN at 500 eV (PAW, Γ point, dipole correction) then relaxed it for up to 12 steps, towards 0.12 eV/Å. Atoms tagged 0 stayed where the potentials put them, and those tagged 2 moved as one body. The undoped stacks' and crystalline oxides' values were calculated beforehand in the DFT code, with the same PAW files. A threshold shift is the vacuum step of a blank, which is the same stack with a layer of HfO₂, less this stack's.", "check_against_measurements": "This method missed its check: for six elements, differences between mean shifts were 0.32 V off, where 0.25 was allowed and predicting no change gives 0.44. That supports a large change's direction, and not its size. The other quantities are unchecked. No measured shift was compared for Be. No measured shift was compared for Ga.", "limits": "There is no silicon channel, gate metal or fixed charge, and the layer was put at the interface by hand. The potentials have no explicit long-range electrostatics. PET-MAD's energies favour large dipoles more than r²SCAN's do, so it probably exaggerates differences between layers. The slab's free faces can set its gap. The melt's height is fixed by an assumed volume for each oxide, which the added thickness mostly repeats.", "note": "This is one small glass. Its step scatters from glass to glass by 0.6 to 1.2 V, depending on the layer, so only the mean of many is a prediction. A state's shares are as the DFT code divides it among the atoms, and another division would give other shares.", "zero_of_the_shifts": "The blank only adds HfO₂ to HfO₂, which should shift nothing, yet its vacuum step lies 0.26 ± 0.05 V from that of the stack with no layer, for an unknown cause. So the zero of these shifts is unsure by about that much, and those from the blank were mostly more negative than the measured ones.", "threshold_shift_of_all_cells_V": {"mean": 0.03, "standard_error": 0.076, "cells": 126, "mean_from_the_stack_with_no_layer": 0.293}, "r2SCAN": {"vacuum_step_hafnia_less_silica_eV": -2.525, "slab_gap_eV": 3.691, "highest_filled_state_shares": {"Si": 0.03, "O": 0.96, "Hf": 0.0, "Ga": 0.01, "Be": 0.0}, "lowest_empty_state_shares": {"Si": 0.0, "O": 0.39, "Hf": 0.61, "Ga": 0.0, "Be": 0.0}, "threshold_shift_V": 1.045, "largest_force_left_eV_per_angstrom": 0.085, "dopants": {"Be": {"effective_coordination_number": 3.16, "oxygen_bond_angstrom": 1.593, "share_of_its_oxygens_on_Si": 0.5, "share_of_its_oxygens_on_Hf": 0.64}, "Ga": {"effective_coordination_number": 3.97, "oxygen_bond_angstrom": 1.863, "share_of_its_oxygens_on_Si": 0.53, "share_of_its_oxygens_on_Hf": 0.59}}, "Si_O_Si_bridges": 39, "oxygens_on_one_Si": 19, "O_O_bonds": 0}, "structure_from_the_learned_potentials": {"cell_angstrom": [10.5, 10.5, 28.0], "elements": "Si O Si O O O O O O Si O O Si O O O Si O O O Si O O O Si O O O O O Si O Si Si Si Si Si Si O O O O O Si Si O O O Si O O Si O Si Si O O Si O Si O O O O Si O O O O O Si O O Hf O O O O O O O O Hf Hf O Hf O O Hf O O O O O O O O O Hf Hf Hf Hf Hf Hf Hf O Hf O O O O O Hf Hf Hf Hf O O O Hf O O O Hf O O O Hf O O O O O Hf Hf O O O O Hf O Hf O O O O O O O O Ga O O Ga Be O Be Be O Ga Be Ga", "tags": "001010011000010001111111000001010000111000110110110101100110010001101110211221221112112121212112221212111221111211212211222211222212122112121221111111111111111111", "positions_angstrom": [[4.132, 8.754, 5.867], [2.688, 8.373, 5.166], [0.1, 0.567, 15.456], [7.721, 10.191, 6.229], [7.584, 8.894, 12.136], [3.812, 10.216, 6.475], [1.936, 1.716, 5.986], [2.67, 2.196, 10.916], [4.897, 8.789, 11.664], [5.612, 3.394, 6.579], [0.353, 2.418, 8.076], [10.269, 0.332, 6.582], [8.254, 7.881, 8.403], [9.506, 2.865, 10.268], [8.756, 3.938, 7.838], [3.432, 5.638, 8.286], [9.342, 2.672, 8.669], [3.156, 10.26, 10.309], [2.661, 3.87, 13.318], [7.082, 3.125, 10.298], [3.474, 8.817, 10.876], [4.687, 4.159, 10.622], [8.015, 3.343, 12.667], [1.443, 6.58, 10.091], [0.407, 1.832, 6.537], [3.043, 1.366, 8.255], [9.001, 9.326, 8.386], [4.945, 4.82, 6.156], [0.233, 7.231, 5.487], [1.495, 4.746, 15.36], [9.237, 6.753, 5.926], [3.632, 7.81, 9.648], [8.638, 3.799, 6.211], [2.546, 6.866, 8.91], [3.883, 5.871, 6.731], [1.753, 7.31, 6.013], [1.083, 7.158, 11.608], [6.808, 5.085, 18.124], [5.013, 1.602, 9.928], [9.83, 2.774, 5.71], [2.514, 5.866, 5.835], [5.71, 3.415, 8.184], [8.218, 0.981, 11.537], [8.545, 2.758, 15.436], [7.04, 8.724, 6.009], [8.381, 6.922, 14.625], [3.014, 5.072, 19.061], [8.46, 1.379, 8.191], [5.592, 3.125, 9.76], [6.31, 0.006, 13.346], [4.424, 7.41, 6.755], [8.419, 7.659, 11.44], [5.634, 8.903, 5.205], [7.184, 6.48, 13.681], [8.24, 2.553, 11.276], [9.16, 6.843, 7.548], [8.917, 5.226, 5.498], [3.42, 1.274, 9.835], [8.007, 7.431, 9.899], [3.354, 1.25, 6.687], [6.888, 8.104, 7.531], [10.038, 7.74, 11.578], [7.098, 3.296, 5.914], [4.581, 2.198, 6.175], [8.854, 0.055, 7.341], [1.271, 6.141, 12.796], [4.279, 9.28, 14.092], [1.863, 7.658, 7.632], [7.714, 6.385, 12.175], [5.324, 2.77, 12.952], [5.632, 9.018, 13.07], [8.114, 7.74, 5.263], [9.175, 1.497, 22.78], [9.216, 6.809, 18.699], [8.053, 4.824, 19.222], [6.366, 1.495, 22.83], [9.176, 5.0, 22.778], [8.046, 8.375, 19.136], [1.436, 3.246, 21.019], [3.931, 8.496, 22.781], [5.069, 0.745, 16.497], [3.562, 6.145, 14.331], [4.042, 10.308, 18.465], [10.47, 10.244, 22.407], [0.001, 8.44, 18.766], [9.552, 2.982, 18.83], [3.926, 1.502, 22.776], [5.764, 5.944, 18.957], [7.803, 1.497, 21.307], [5.258, 1.441, 18.903], [3.967, 6.745, 20.822], [2.312, 10.385, 17.488], [9.182, 8.498, 22.781], [8.545, 2.807, 17.105], [3.218, 1.182, 14.235], [3.923, 5.0, 22.782], [6.365, 4.995, 22.832], [3.961, 3.253, 20.821], [4.093, 7.704, 15.505], [5.22, 6.746, 22.407], [5.24, 1.43, 14.511], [2.554, 4.998, 21.305], [1.593, 5.129, 17.312], [1.397, 8.611, 17.326], [4.1, 6.898, 18.62], [6.686, 3.247, 21.018], [10.473, 6.746, 22.403], [10.334, 9.921, 16.63], [4.411, 3.247, 15.374], [8.05, 1.51, 19.228], [10.42, 6.644, 16.892], [9.212, 3.245, 20.824], [9.156, 10.15, 18.575], [4.058, 3.164, 18.721], [7.803, 4.997, 21.307], [6.719, 1.575, 17.442], [9.215, 10.245, 20.823], [1.116, 4.997, 22.828], [0.101, 4.682, 18.557], [2.431, 2.921, 15.131], [1.116, 1.496, 22.834], [6.372, 8.498, 22.833], [6.689, 10.246, 21.015], [5.215, 3.247, 22.405], [5.016, 6.106, 16.499], [2.263, 8.608, 15.42], [6.691, 6.748, 21.02], [5.223, 10.245, 22.405], [1.439, 10.247, 21.019], [3.966, 10.243, 20.824], [1.098, 1.684, 16.18], [9.216, 6.748, 20.821], [9.169, 4.166, 15.056], [2.558, 8.498, 21.307], [2.552, 1.497, 21.308], [2.593, 6.878, 17.166], [4.654, 8.588, 17.444], [1.442, 6.748, 21.013], [7.737, 10.424, 17.279], [10.466, 3.245, 22.407], [7.833, 5.971, 17.175], [7.807, 8.497, 21.308], [1.122, 8.495, 22.83], [2.839, 8.53, 19.181], [0.73, 10.456, 14.112], [2.205, 8.414, 11.864], [6.0, 7.646, 13.947], [2.69, 3.393, 17.225], [9.322, 1.427, 14.966], [2.742, 1.611, 19.1], [4.85, 4.973, 15.048], [0.122, 1.317, 18.625], [6.002, 3.689, 17.807], [3.714, 3.307, 11.91], [7.578, 10.435, 12.295], [6.957, 2.325, 15.337], [2.18, 5.382, 13.755], [1.55, 1.244, 17.891], [6.381, 5.051, 13.963], [2.464, 9.958, 14.124], [6.601, 3.702, 13.018], [9.17, 5.823, 15.758]]}, "structure_after_r2SCAN": {"cell_angstrom": [10.5, 10.5, 28.0], "elements": "Si O Si O O O O O O Si O O Si O O O Si O O O Si O O O Si O O O O O Si O Si Si Si Si Si Si O O O O O Si Si O O O Si O O Si O Si Si O O Si O Si O O O O Si O O O O O Si O O Hf O O O O O O O O Hf Hf O Hf O O Hf O O O O O O O O O Hf Hf Hf Hf Hf Hf Hf O Hf O O O O O Hf Hf Hf Hf O O O Hf O O O Hf O O O Hf O O O O O Hf Hf O O O O Hf O Hf O O O O O O O O Ga O O Ga Be O Be Be O Ga Be Ga", "tags": "001010011000010001111111000001010000111000110110110101100110010001101110211221221112112121212112221212111221111211212211222211222212122112121221111111111111111111", "positions_angstrom": [[4.132, 8.754, 5.867], [2.688, 8.373, 5.166], [0.109, 0.24, 15.153], [7.721, 10.191, 6.229], [7.619, 8.693, 12.153], [3.812, 10.216, 6.475], [1.936, 1.716, 5.986], [2.658, 2.176, 10.835], [5.033, 8.708, 11.576], [5.612, 3.394, 6.579], [0.353, 2.418, 8.076], [10.269, 0.332, 6.582], [8.254, 7.881, 8.403], [9.54, 2.819, 10.273], [8.756, 3.938, 7.838], [3.432, 5.638, 8.286], [9.342, 2.672, 8.669], [3.199, 10.229, 10.359], [2.667, 3.692, 13.189], [7.12, 2.911, 10.312], [3.586, 8.788, 10.864], [4.805, 4.092, 10.649], [8.032, 2.953, 12.701], [1.484, 6.596, 10.13], [0.407, 1.832, 6.537], [3.043, 1.366, 8.255], [9.001, 9.326, 8.386], [4.945, 4.82, 6.156], [0.233, 7.231, 5.487], [1.567, 4.508, 15.206], [9.237, 6.753, 5.926], [3.651, 7.792, 9.636], [8.638, 3.799, 6.211], [2.546, 6.866, 8.91], [3.883, 5.871, 6.731], [1.753, 7.31, 6.013], [1.134, 7.103, 11.653], [6.936, 4.809, 17.882], [5.018, 1.539, 9.896], [9.83, 2.774, 5.71], [2.514, 5.866, 5.835], [5.71, 3.415, 8.184], [8.404, 0.723, 11.382], [8.569, 2.453, 15.124], [7.04, 8.724, 6.009], [8.454, 6.637, 14.458], [3.204, 4.766, 18.786], [8.46, 1.379, 8.191], [5.644, 3.044, 9.741], [6.522, -0.137, 13.269], [4.424, 7.41, 6.755], [8.479, 7.477, 11.417], [5.634, 8.903, 5.205], [7.23, 6.189, 13.554], [8.311, 2.312, 11.233], [9.16, 6.843, 7.548], [8.917, 5.226, 5.498], [3.425, 1.231, 9.806], [8.045, 7.384, 9.886], [3.354, 1.25, 6.687], [6.888, 8.104, 7.531], [10.078, 7.649, 11.62], [7.098, 3.296, 5.914], [4.581, 2.198, 6.175], [8.854, 0.055, 7.341], [1.331, 6.077, 12.821], [4.537, 9.212, 13.996], [1.863, 7.658, 7.632], [7.767, 6.152, 12.041], [5.314, 2.505, 12.876], [5.894, 8.847, 12.939], [8.114, 7.74, 5.263], [9.369, 1.193, 22.521], [9.374, 6.506, 18.426], [8.167, 4.492, 18.972], [6.56, 1.19, 22.571], [9.37, 4.695, 22.519], [8.212, 8.087, 18.886], [1.63, 2.942, 20.76], [4.126, 8.191, 22.522], [5.108, 0.48, 16.359], [3.664, 5.882, 14.165], [4.162, 10.038, 18.197], [10.664, 9.94, 22.148], [0.162, 8.141, 18.492], [9.672, 2.707, 18.541], [4.12, 1.198, 22.517], [5.967, 5.757, 18.697], [7.998, 1.192, 21.048], [5.407, 1.16, 18.706], [4.162, 6.441, 20.562], [2.411, 10.125, 17.206], [9.376, 8.194, 22.522], [8.652, 2.498, 16.819], [3.18, 0.9, 13.981], [4.118, 4.695, 22.523], [6.559, 4.691, 22.573], [4.155, 2.949, 20.562], [4.262, 7.492, 15.253], [5.414, 6.442, 22.148], [5.195, 1.058, 14.361], [2.749, 4.693, 21.046], [1.702, 4.864, 17.138], [1.522, 8.344, 17.019], [4.263, 6.616, 18.328], [6.88, 2.942, 20.759], [10.667, 6.442, 22.144], [10.398, 9.615, 16.365], [4.388, 2.941, 15.287], [8.211, 1.234, 18.969], [10.547, 6.361, 16.632], [9.406, 2.941, 20.565], [9.291, 9.849, 18.294], [4.158, 2.84, 18.448], [7.997, 4.692, 21.048], [6.845, 1.295, 17.231], [9.409, 9.94, 20.564], [1.311, 4.693, 22.57], [0.183, 4.472, 18.379], [2.423, 2.642, 14.915], [1.31, 1.191, 22.575], [6.567, 8.194, 22.574], [6.884, 9.941, 20.756], [5.41, 2.942, 22.146], [5.086, 5.827, 16.32], [2.419, 8.342, 15.121], [6.885, 6.443, 20.762], [5.417, 9.94, 22.146], [1.634, 9.942, 20.76], [4.16, 9.939, 20.565], [1.086, 1.372, 15.856], [9.41, 6.444, 20.562], [9.294, 3.846, 14.814], [2.753, 8.193, 21.048], [2.746, 1.193, 21.049], [2.682, 6.61, 16.945], [4.775, 8.316, 17.14], [1.636, 6.444, 20.754], [7.818, 10.12, 17.054], [10.66, 2.941, 22.148], [7.99, 5.646, 16.926], [8.002, 8.192, 21.049], [1.317, 8.191, 22.571], [3.039, 8.259, 18.927], [0.73, 10.082, 13.839], [2.327, 8.394, 11.952], [6.071, 7.389, 13.791], [2.594, 2.998, 17.079], [9.3, 1.075, 14.682], [2.901, 1.266, 18.874], [4.87, 4.658, 14.906], [0.261, 1.059, 18.346], [6.096, 3.428, 17.601], [3.784, 3.169, 11.843], [7.756, 10.274, 12.261], [6.963, 2.052, 15.149], [2.245, 5.186, 13.682], [1.666, 0.999, 17.592], [6.427, 4.771, 13.835], [2.484, 9.618, 13.74], [6.605, 3.378, 12.968], [9.321, 5.502, 15.506]]}, "run_times": ["melt and quench of 2 cells with the learned potential PET-MAD, 64 runs (162 atoms): 2,162 to 5,181 s each on 4 vCPUs (AMD EPYC, Intel Xeon).", "r²SCAN relaxation, 127 runs (162 atoms): 99 to 544 s each on 16 vCPUs (AMD EPYC, Intel Xeon).", "HSE06 single point, 4 runs (162 atoms): 390 to 727 s each on 16 vCPUs (AMD EPYC, Intel Xeon)."]}